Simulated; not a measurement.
{"formula": "BaGaAlTe4", "space_group": "P4/nbm", "property": "dielectric response", "method": {"name": "r²SCAN perturbation theory for the field, and r²SCAN+rVV10 finite displacements for the vibrations, at 0 K", "program": "dft", "known_error": "In our tests against measurements, in r²SCAN, electronic permittivities of main-group and closed-shell compounds were typically 4% too high (65 crystals), and static ones under 20 were 4% off (85, mostly measured at room temperature)."}, "notes": ["In our tests on crystals that have gaps under 1.5 eV and no Pb or Bi, the electronic permittivity was up to 40% off.", "The indices and the reflectance, at normal incidence, hold well below the gap and above the vibrations, and the polarisability is by Clausius and Mossotti's relation. A single permittivity is a mean over directions, and the single index and the reflectance follow from the mean electronic permittivity. The principal indices are listed lowest first, and the birefringence is their spread.", "Tensors have x along a and y in the plane of a and b, and a Born tensor is that of the atom at its site's listed position, with a row for each direction of the field.", "The listed frequencies are harmonic, at Γ and transverse, with each degenerate set given once. Stability away from Γ wasn't calculated.", "The values leave out spin–orbit coupling.", "The remaining notes are on the crystal's structure and ground state.", "The gap in r²SCAN+rVV10 is typically 20 to 30% too narrow, by our tests.", "With spin–orbit coupling a gap in r²SCAN+rVV10 is usually too narrow, so it needn't be nearer the real one than the gap without."], "caution": "Some of these results are doubtful; see the notes after them.", "structure": {"origin_choice": 2, "cell": {"a": 8.511, "c": 6.724}, "sites": [["Ba", "2a", 0.25, 0.25, 0], ["Ga", "2c", 0.75, 0.25, 0], ["Al", "2d", 0.75, 0.25, 0.5], ["Te", "8m", 0.0812, 0.9188, 0.2525]], "relaxed_in": "r²SCAN+rVV10", "starting_structure": "a calculated one, made by putting other elements into a structure from the Materials Project or the Crystallography Open Database and relaxing it with the learned potential PET-OMat"}, "values": {"static_permittivity": 10.2, "electronic_permittivity": 6.85, "ionic_permittivity": 3.31, "refractive_index": 2.62, "principal_refractive_indices": [2.515, 2.515, 2.811], "birefringence": 0.296, "reflectance_below_the_gap": 0.2, "electronic_polarisability_Å3_per_formula_unit": 38.4, "static_permittivity_tensor": [[9.32, 0, 0], [0, 9.32, 0], [0, 0, 11.8]], "electronic_permittivity_tensor": [[6.33, 0, 0], [0, 6.33, 0], [0, 0, 7.9]], "born_charges_e": [{"site": "Ba", "mean": 2.59, "tensor": [[3.04, 0, 0], [0, 3.04, 0], [0, 0, 1.7]]}, {"site": "Ga", "mean": 2.42, "tensor": [[2.14, 0, 0], [0, 2.14, 0], [0, 0, 2.99]]}, {"site": "Al", "mean": 2.6, "tensor": [[1.83, 0, 0], [0, 1.83, 0], [0, 0, 4.15]]}, {"site": "Te", "mean": -1.9, "tensor": [[-1.75, 0.22, -0.14], [0.22, -1.75, 0.14], [-0.15, 0.15, -2.21]]}], "infrared_active_frequencies_cm-1": [64, 66, 76, 106, 112, 180, 201, 291, 333], "permittivity_that_each_adds": [0.12, 0.3, 0.28, 1.09, 0.0, 0.17, 0.71, 0.33, 0.3], "other_optical_frequencies_cm-1": [30, 48, 55, 63, 69, 82, 85, 85, 88, 97, 111, 120, 125, 145, 147, 186, 200, 304, 326], "highest_polar_longitudinal_frequency_cm-1": 354}, "ground_state": {"method": "r²SCAN+rVV10", "program": "dft", "energy_above_hull_meV_per_atom": 0, "magnetic_order": "none"}, "notes_on_the_results": {"notes": ["The least direct gap is only 1.30 eV in r²SCAN+rVV10, whose gaps are usually too narrow, so the electronic permittivity and the figures that grow with it may be too large. In our tests r²SCAN's ε∞ was 7% above measurement in GaAs, but 29% in Cu₂O, whose band edge has d states.", "Of the 3.31 that the ions add to the mean permittivity, 1.09 comes from the vibration at 106 cm⁻¹ (kinetic energy 54% Te and 45% Ba), 0.71 from that at 201 cm⁻¹ (74% Ga and 20% Te) and 0.33 from that at 291 cm⁻¹ (83% Al and 14% Te). The lowest vibration that adds 0.1 or more is at 64 cm⁻¹ (59% Te, 24% Ba and 18% Ga), and adds 0.12. The polar vibrations' mean frequency, weighted by what each adds and taken over inverse squares, is 110 cm⁻¹.", "The lowest optical vibration's kinetic energy is 56% Ba and 44% Te, and the highest one's 87% Al.", "The structure's symmetry forbids piezoelectricity."]}, "run_times": {"this_property": ["r²SCAN+rVV10 finite-difference Γ-point phonons with their ground state (14 atoms, 54 k-points): 73 s on 16 vCPUs (AMD EPYC).", "r²SCAN DFPT permittivity and Born charges with their ground state (14 atoms, 54 k-points, further k-points of its own for the field's response): 64 s on 16 vCPUs (AMD EPYC).", "Together these used 37 vCPU-minutes."]}}